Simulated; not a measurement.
{"formula": "C6H4Br2S3", "space_group": "P2_1/c", "property": "relaxed structure and formation energy", "method": {"name": "r²SCAN+rVV10", "program": "dft", "known_error": "On molecular and organic crystals with hydrogen in our tests, none with a Hubbard U, it put 14 formation energies 0.1 eV per atom below their measured enthalpies, and made volumes 5% too small, on average. Its competing phases and elements may have used any of our builds. Put on one zero, their energies agreed within 0.13 meV per atom in nine of ten, but about one magnetic run in fifty ended in another state."}, "notes": ["A learned potential took the relaxation's first steps, and DFT finished it. No distortion of lower symmetry was looked for, except any that an order of spins or orbitals brings, so the crystal may be unstable against one.", "The hull is built from a list of measured and predicted phases of these elements, in the same method. Most of those were relaxed by a learned potential and then loosely by DFT, which in a few left the potential's cell as it was.", "The formation energy leaves out zero-point energy, which matters with so much hydrogen.", "The cohesive energy is relative to free atoms, and not to free molecules.", "An organic compound can lie far above the hull and still keep, since its bonds change only over high barriers.", "The groups are judged by their atoms' distances, and leave out bonds to metals.", "A label such as C1 counts that element's sites, in the structure's order.", "The formation energy is relative to graphite, H₂ molecules, orthorhombic S₈ and solid Br₂.", "Our list of phases has no other structure of this formula, so none was compared.", "In a crystal of molecules, the gap in r²SCAN+rVV10 was typically 35 to 45% narrower than by G₀W₀ in our tests."], "structure": {"cell": {"a": 13.021, "b": 5.078, "c": 16.497, "beta": 123.68}, "sites": [["C", "4e", 0.0186, 0.2493, 0.1378], ["C", "4e", 0.0991, 0.2431, 0.0982], ["C", "4e", 0.2174, 0.0635, 0.31], ["C", "4e", 0.256, 0.5766, 0.7557], ["C", "4e", 0.2856, 0.5104, 0.9063], ["C", "4e", 0.35, 0.7496, 0.8139], ["H", "4e", 0.0362, 0.5698, 0.3797], ["H", "4e", 0.0444, 0.5829, 0.8929], ["H", "4e", 0.0412, 0.2635, 0.5185], ["H", "4e", 0.1572, 0.0819, 0.6203], ["S", "4e", 0.1052, 0.1904, 0.7675], ["S", "4e", 0.194, 0.5496, 0.6309], ["S", "4e", 0.393, 0.7515, 0.4326], ["Br", "4e", 0.2808, 0.1488, 0.5065], ["Br", "4e", 0.4253, 0.5153, 0.2749]], "relaxed_in": "r²SCAN+rVV10", "before_relaxation": {"source": "a measured one from the Crystallography Open Database", "space_group": "P2_1/c", "cell": {"a": 13.186, "b": 5.11, "c": 16.623, "beta": 123.88}, "sites": [["C", "4e", 0.0211, 0.2454, 0.1401], ["C", "4e", 0.1003, 0.2432, 0.1003], ["C", "4e", 0.2201, 0.0617, 0.3116], ["C", "4e", 0.2576, 0.5762, 0.7567], ["C", "4e", 0.287, 0.512, 0.9065], ["C", "4e", 0.3498, 0.7464, 0.8141], ["H", "4e", 0.0207, 0.5743, 0.3734], ["H", "4e", 0.0425, 0.6181, 0.8939], ["H", "4e", 0.0469, 0.2433, 0.5288], ["H", "4e", 0.1537, 0.1005, 0.6247], ["S", "4e", 0.1079, 0.1926, 0.7691], ["S", "4e", 0.1952, 0.5465, 0.6323], ["S", "4e", 0.3932, 0.75, 0.4325], ["Br", "4e", 0.2809, 0.1377, 0.5064], ["Br", "4e", 0.425, 0.5228, 0.2749]]}}, "values": {"formation_energy_eV_per_atom": 0.107, "energy_above_hull_meV_per_atom": 226, "cohesive_energy_eV_per_atom": 4.41, "band_gap_eV": 3.06, "gap_is_direct": false, "least_direct_gap_eV": 3.12, "density_g_per_cm3": 2.43, "volume_Å3_per_atom": 15.13, "magnetic_order": "none", "covalent_groups_of_non_metals_per_formula_unit": {"C6H4Br2S3": 1}, "dimensions_of_bonding": 0, "is_polar": false, "nearest_neighbours_Å": {"C–H": 1.09, "C–C": 1.37, "C–S": 1.71, "C–Br": 1.87}, "neighbours": {"C1 and C2": "2 H at 1.09 Å (108° apart), 1 C at 1.51 Å and 1 S at 1.81 Å (C–C–S 113 to 114°)", "C3 and C4": "2 C at 1.37 to 1.44 Å (111° apart) and 1 S at 1.75 Å", "C5 and C6": "1 C at 1.37 Å, 1 S at 1.71 Å and 1 Br at 1.87 Å", "H1, H2, H3 and H4": "1 C at 1.09 Å", "S1, S2 and S3": "2 C at 1.71 to 1.81 Å (91 to 102° apart)", "Br1 and Br2": "1 C at 1.87 Å"}, "lowest_mixture_of_other_formulas": [{"formula": "C", "share_of_atoms": 0.4}, {"formula": "H3SBr", "space_group": "R3m", "share_of_atoms": 0.333, "formation_energy_eV_per_atom": -0.253, "structure_is_from": "OQMD"}, {"formula": "HBr", "space_group": "Cmc2_1", "share_of_atoms": 0.133, "formation_energy_eV_per_atom": -0.264, "structure_is_from": "the Materials Project"}, {"formula": "S", "share_of_atoms": 0.133}], "energy_above_that_mixture_meV_per_atom": 226}, "measured": ["Measured at 120 K: a = 13.186 Å, b = 5.110 Å, c = 16.623 Å and β = 123.88° (Spencer et al., Journal of Materials Chemistry, 2003; COD 7204727). The relaxed volume is 2.4% smaller. In the measured cell, the relaxed fractional coordinates put every atom but H within 0.06 Å of its measured place, and every H within 0.19 Å. A measured place of H is often rough, above all where it was found with X-rays, which hardly see H and put it too near the atom that it is bonded to.", "Measured: volume 15.50 Å³/atom (120 K, diffraction)."], "notes_on_the_results": {"notes": ["The strongest bonds, judged by their lengths, form separate C₆H₄S₃Br₂ groups, and the shortest contact between those is H–H at 2.56 Å. Between atoms other than H it is C–Br at 3.49 Å.", "The relaxed crystal is itself among the listed phases, and the Materials Project or the COD lists a sample in its space group.", "No moments survive from a start with parallel spins.", "The band gap is indirect, from a point near k = (0.42, 0.47, 0.08) to a point near k = (0, 0.25, 0). The least direct gap lies at a point near k = (0.02, 0.01, 0.26). Here k is in the reciprocal axes of the conventional cell."]}, "run_times": {"relaxation_and_ground_state": ["The learned potential PET-MAD, first guess at the structure, which DFT may not use (60 atoms): 25 s on 4 vCPUs (Intel Xeon).", "r²SCAN+rVV10 single point (60 atoms, 15 k-points, spin-polarised): 24 s on 16 vCPUs (Intel Xeon).", "r²SCAN+rVV10 relaxation, 2 runs (60 atoms): 22 s (48 k-points, 2 steps) and 50 s (15 k-points, 13 steps) on 16 vCPUs (Intel Xeon).", "r²SCAN+rVV10 single point with band energies, 5 runs (60 atoms, 12 k-points): from 20 s (bands at 8 k-points) to 95 s (bands at 61 k-points) on 16 vCPUs (Intel Xeon), summing to 4.3 min.", "Together these used 97 vCPU-minutes."]}}